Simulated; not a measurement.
{"formula": "Rb3AuAt2", "space_group": "Immm", "property": "electric field gradients and quadrupole couplings", "method": {"name": "r²SCAN+rVV10", "program": "dft", "known_error": "These runs use's own PAW data, which differ from the ground state's."}, "notes": ["The gradients are for atoms at rest. Vzz is the tensor's principal value of largest size. A coupling is the size of eQVzz/h, for the isotope's tabulated quadrupole moment Q (Stone, IAEA, INDC(NDS)-0833, 2021). A site's number counts its element's sites in the structure's order.", "Spin–orbit coupling is left out, which can move the gradients at and beside Au and At. In our tests it moved some heavy elements' by next to nothing, and Bi's in Bi₂Se₃ by over half.", "We haven't compared a gradient at At with measurement, so the known error doesn't cover it.", "The remaining notes are on the crystal's structure and ground state.", "Nearly all the compounds of At from which the hull is built are copies of like elements' compounds, so a missing competing phase is likelier than usual.", "Spin–orbit coupling, left out unless a result names it, is strong in At. In our r²SCAN tests it raised four astatides' formation energies by 0.2 eV per At atom, lowered KAtF₄'s by as much, and narrowed the astatides' gaps by up to 0.9 eV.", "The gap in r²SCAN+rVV10 is typically 20 to 30% too narrow, by our tests.", "With spin–orbit coupling a gap in r²SCAN+rVV10 is usually too narrow, so it needn't be nearer the real one than the gap without."], "values": {"sites": {"Rb1": {"Vzz_1e21_V_per_m2": 1.82, "asymmetry": 0.4, "isotope": "87Rb", "quadrupole_coupling_size_MHz": 5.89, "highest_NQR_line_MHz": 3.02}, "Rb2": {"Vzz_1e21_V_per_m2": -0.8, "asymmetry": 0.68, "isotope": "87Rb", "quadrupole_coupling_size_MHz": 2.58, "highest_NQR_line_MHz": 1.38}, "Au": {"Vzz_1e21_V_per_m2": 1.74, "asymmetry": 0.16, "Vzz_axis": "along a", "isotope": "197Au", "quadrupole_coupling_size_MHz": 23.0, "highest_NQR_line_MHz": 11.5}, "At": {"Vzz_1e21_V_per_m2": 3.67, "asymmetry": 0.2}}}, "structure": {"cell": {"a": 5.132, "b": 7.307, "c": 15.424}, "sites": [["Rb", "2a", 0, 0, 0], ["Rb", "4i", 0, 0, 0.3473], ["Au", "2d", 0.5, 0, 0.5], ["At", "4j", 0.5, 0, 0.1715]], "relaxed_in": "r²SCAN+rVV10", "starting_structure": "a guess, made by putting other elements into another crystal's structure, with its cell estimated from like compounds, by learned potentials and a fit to DFT's volumes"}, "ground_state": {"method": "r²SCAN+rVV10", "program": "dft", "energy_above_hull_meV_per_atom": 50, "magnetic_order": "none"}, "notes_on_the_results": {"notes": ["By Löwdin's projections in the DFT code, Au's d orbitals hold 9.97 electrons, and dxy + dx²−y² − (dxz + dyz)/2 − dz² is 0.00, with z along the axis of Vzz. These counts move charge from anions to cations, so they compare only between sites with like neighbours, and to about 0.03 electron. A positive imbalance makes Vzz more positive, but uneven p orbitals, which aren't counted, often outweigh it.", "The gradient at Au is less sure than the known error says. Those of linear gold(I) were 11 to 38% too small, and those of square-planar gold(III) up to 1.9 mm/s off, most of all where the measured one is near zero."]}, "run_times": {"this_property": ["r²SCAN+rVV10 single point with electric field gradients (6 atoms, 135 k-points): 17 s on 4 vCPUs (Intel Xeon).", "r²SCAN+rVV10 single point (6 atoms, 135 k-points): 21 s on 4 vCPUs (Intel Xeon).", "Together these used 2.5 vCPU-minutes."]}}